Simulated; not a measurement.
{"formula": "ReP4", "space_group": "Pbca", "property": "spin–orbit splittings at the band edges", "method": {"name": "r²SCAN with spin–orbit coupling", "program": "dft", "known_error": "In our tests on 11 semiconductors with no atom heavier than tellurium, r²SCAN's split-off energies were typically 5% under the measured ones (in Carrier and Wei, arXiv:cond-mat/0403409), while its gaps are usually too narrow, and its spin splittings have had only one test against measurement (Sakano et al., arXiv:1205.3005)."}, "notes": ["The bands, and so the gap, were made self-consistent with spin–orbit coupling, with no atom moved.", "The crystal has an inversion, which with time reversal keeps every level twofold, so no band's spins are split.", "Coordinates of k are in the reciprocal axes of the conventional cell."], "values": {"r²SCAN_gap_without_the_coupling_eV": 0.92, "r²SCAN_gap_with_the_coupling_eV": 0.9, "valence_top_at": "near k = (0.17, 0, 0)", "conduction_bottom_at": "near k = (0, 0, 0.42)", "valence_spin_splitting_meV": 0, "valence_spin_splitting_coefficient_α_eV_Å": 0, "conduction_spin_splitting_meV": 0, "conduction_spin_splitting_coefficient_α_eV_Å": 0}, "structure": {"cell": {"a": 6.252, "b": 9.267, "c": 10.877}, "sites": [["Re", "8c", 0.1219, 0.1095, 0.0757], ["P", "8c", 0.0007, 0.2086, 0.4303], ["P", "8c", 0.0618, 0.2169, 0.7355], ["P", "8c", 0.1885, 0.5524, 0.7381], ["P", "8c", 0.2435, 0.5435, 0.4185]], "relaxed_in": "r²SCAN", "starting_structure": "a calculated one from the Materials Project"}, "ground_state": {"method": "r²SCAN", "program": "dft", "energy_above_hull_meV_per_atom": 0, "magnetic_order": "none"}, "notes_on_the_results": {"notes": ["Without the coupling, neither edge is a threefold level that lies clear of the other bands, so no split-off energy is given.", "The remaining notes are on the crystal's structure and ground state.", "At its size, the gap in r²SCAN is typically 20 to 40% too narrow, by our tests, and can be under half the real one."]}, "run_times": {"this_property": ["r²SCAN+SOC single point with band energies (40 atoms, 24 k-points, with a search for the band edges over many further k-points): 54 s on 16 vCPUs (AMD EPYC)."]}}